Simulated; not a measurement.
{"formula": "SrPt2AlGe", "space_group": "P4/nmm", "property": "optical response and colour of a metal", "method": {"name": "r²SCAN", "program": "dft", "known_error": "In our tests on 21 metals, its reflectance near 633 nm missed the measured one by 4 percentage points in the median, but by 19 to 28 in copper, TiN and AuAl₂, and in an earlier test by 38 in VN."}, "notes": ["The spectrum is that of independent particles, without local fields or spin–orbit coupling. The free electrons' damping isn't calculated, but taken as 0.1 eV. The transitions between bands are smeared by 0.1 eV, and their lifetimes, which would smooth peaks and dips, are left out.", "A reflectance is a flat surface's at normal incidence, and the colour is that of its mirror reflection in daylight. They and ε are means over polarisations. The film is free-standing and has that mean ε, and the sunlight is AM1.5G. The sphere is far smaller than the wavelength, and a value for a range is a mean over photon energy.", "The lowest plasmon is taken as the first energy at which ε₁ rises through zero with an ε₂ under 2, or under 5 if that zero is sharp. The strongest peak of energy loss can lie far higher. Over 8 eV ε₁ often grazes zero, so the plasmon can be many eV wide, and another zero could have counted. Its energy hasn't been tested against measurement."], "structure": {"origin_choice": 2, "cell": {"a": 4.286, "c": 10.685}, "sites": [["Sr", "2c", 0.25, 0.25, 0.2454], ["Pt", "2a", 0.75, 0.25, 0], ["Pt", "2c", 0.25, 0.25, 0.6297], ["Al", "2b", 0.75, 0.25, 0.5], ["Ge", "2c", 0.25, 0.25, 0.8728]], "relaxed_in": "r²SCAN", "starting_structure": "a calculated one from the Open Quantum Materials Database"}, "values": {"unscreened_plasma_energy_of_free_electrons_eV": 5.05, "least_unscreened_plasma_energy_over_polarisations_eV": 3.95, "polarisation_of_plasmon_and_onset": "across c", "lowest_plasmon_eV": 14.31, "interband_onset_eV": null, "reflectance_percent": {"450 nm": 42, "550 nm": 56, "633 nm": 67, "650 nm": 68}, "permittivity_at_633_nm": {"ε1": -9.4, "ε2": 8.9}, "interband_ε2": {"0.5 eV": 80, "0.75 eV": 49, "1 eV": 31, "1.25 eV": 18, "1.5 eV": 13, "2 eV": 7.9, "3 eV": 6.6, "5 eV": 5.0}, "plasmonic_quality_−ε1/ε2_at_633_nm": 1.1, "colour_CIELAB": {"L*": 80, "a*": 2, "b*": 15, "C*": 15}, "sunlight_absorbed_by_an_opaque_piece_percent": 35, "daylight_through_a_10_nm_film_percent": 45, "width_of_hyperbolic_range_eV": 0.0, "absorption_of_a_small_sphere_in_water_um2_per_um3": {"400 to 700 nm": 32, "700 to 1350 nm": 5.7}, "mean_interband_ε2_from_800_to_2500_nm": 35}, "ground_state": {"method": "r²SCAN", "program": "dft", "energy_above_hull_meV_per_atom": 78, "magnetic_order": "none"}, "notes_on_the_results": {"notes": ["The free electrons' plasma energy is 5.05 eV (5.5 across c and 4.0 along c). The plasmon is given for light polarised across c, where the crystal conducts best. That polarisation's ε₁ first rises through zero at 2.60 eV, but with an ε₂ of 7.3 that is too damped to count as a plasmon. The lowest zero that is sharp, or has little loss, is the plasmon at 14.31 eV. By axis, the lowest plasmons are: none under 8 eV (a zero at 2.60 eV is too damped) across c and 3.06 eV along c.", "Up to 8 eV, the mean ε₂ of the transitions between bands has local peaks of 8.2 at 3.7 eV and 5.8 at 5.6 eV. For light polarised across c, the ε₂ of the transitions between bands is already over 1 at 0.3 eV, the lowest energy that is looked at, so no onset is given. A clear window, in which it stays under 1 just above the plasmon, is looked for only where the plasmon lies under 5 eV.", "At 633 nm, by axis, ε is −6.9 + 9.6i across c and −14 + 7.5i along c. Depending on the polarisation, it reflects 61% across c and 80% along c, a contrast of 19 points.", "Between 0.5 and 5 eV, a small sphere of it in water absorbs with its most prominent peak at 2.77 eV, where its cross-section for each volume is 45 μm² per μm³ and ε is −2.8 + 3.4i for the polarisation that absorbs most. By 5 eV that cross-section has risen further, to 57. The sphere's plasmon needs ε₁ near −3.5 and a small ε₂.", "From 5.72 eV to 7.75 eV, ε₁ is negative for one polarisation and positive for another, and that is the widest of several such stretches. But to count as hyperbolic it has to be larger in size than ε₂ in both, and no such range is 0.05 eV wide. Within that stretch it comes nearest at 6.46 eV, where ε is 0.67 + 4.8i across c and −0.71 + 5.1i along c."]}, "run_times": {"this_property": ["r²SCAN single point with independent-particle optics (10 atoms, 294 k-points, 147-point k-mesh for the optics, 155 bands, k·p interpolation between the k-points): 93 s on 4 vCPUs (AMD EPYC)."]}}